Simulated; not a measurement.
{"property": "adsorption energy", "adsorbate": "HCN", "adsorbate_name": "hydrogen cyanide", "adsorbate_formula": "CHN", "surface": "α-cristobalite SiO₂(101) with 4.9 single silanols per nm²", "series": ["Adsorption of HCN on the metals, nitrides and oxides that meet in selective deposition, changing the surface"], "definition": "The energy of the slab with one adsorbate, less those of the relaxed clean slab and the free adsorbate, so that a negative one means binding. It has no zero-point, thermal or spin–orbit term.", "method": "Plane-wave PAW DFT, with a dipole correction and Gaussian smearing of 0.01 eV, extrapolated to none. r²SCAN+rVV10 relaxed the slabs at a cutoff of 570 eV with the Γ point. rev-vdW-DF2, RPBE-D3, HSE06-D3 and ωB97M-V are self-consistent single points on those structures, at 510 eV (570 for ωB97M-V). D3 is the dftd3 library's, with zero damping for RPBE and Becke–Johnson damping for HSE06. The free adsorbate is in a box, at Γ. The DFT code's cutoffs are the middle of a smooth edge, and its single points have its search for lower electronic states. The slab's runs have no spin, and that with the adsorbate was tested for a magnetic state.", "slab": "The slab was cut from the bulk crystal, with two sheets of tetrahedra. Its lowest layers are held at the bulk's places, and their cut bonds are capped with H. Its top was annealed with the learned potential PET-MAD-S 1.6, and r²SCAN+rVV10 then chose among several forms. Its cell has 64 O, 32 Si and 16 H, and one adsorbate on one side, which is 0.61 per nm².", "search": "The learned potential PET-MAD with D3 proposed poses from 80 starts and 24 further moves. DFT took a few steps in 10 trials, and went on to relax 5. The search was for the whole molecule, and didn't look for its reactions, whose products may lie much lower. Starts were put in contact, so a barrier may lie between the gas and a structure here.", "known_errors": "Against 14 measured energies of small molecules on hydroxylated silica, r²SCAN+rVV10 failed our check. It missed them by 0.51 eV on average (95% of their mean), mostly binding too strongly, and changes between like cases by 0.30 eV (326%). The other methods' errors in the energies were 83% in rev-vdW-DF2, 78% in RPBE-D3, 101% in HSE06-D3 and 93% in ωB97M-V. All but one of those cases set a powder against the best site of a small patch of glass, which has deep hollows and strained Si. They leave out additions across a Si–O bond, by a rule made after the first results. On quartz, the one crystal, r²SCAN+rVV10's error was 5%. In 76 adsorptions of molecules on silicon and, less often, its oxide and nitride, mostly weak ones, the mean differences from our values corrected to CCSD(T) were 8% (0.05 eV) for r²SCAN+rVV10, 10% for rev-vdW-DF2, 12% for ωB97M-V, 15% for RPBE-D3 and 17% for HSE06-D3. In 70 random cases, two searches that were at least as thorough as this one differed by over 0.05 eV in five (by up to 1.2 eV, or about 50%), and in a sixth only one of them found a minimum with the molecule whole. So a lower structure is missed in a few per cent or more. In 25 cases, 1.3 to 2 times the area moved the energy by 0.02 eV on average (1%), and 0.19 at most. In 27 cases on nine crystalline faces, a slab half as thick again moved it by 0.01 eV on average (1%) and 0.08 at most, but on rutile TiO₂(110) the thickness moved it by up to 0.3 eV (12%).", "adsorption_energy_eV": {"r²SCAN+rVV10": -0.59, "rev-vdW-DF2": -0.56, "RPBE-D3": -0.51, "HSE06-D3": -0.63, "ωB97M-V": -0.58}, "agreement": "The 5 functionals agree on the sign. They span 0.12 eV, or 20% of r²SCAN+rVV10's value.", "log10_of_the_desorption_rate_per_s": {"about": "Only an estimate, which takes the binding energy for the barrier. Its prefactor of 1e15 per second is assumed, and could be off by two or three powers of ten. Each 0.1 eV of error in the energy is about another, and r²SCAN+rVV10 mostly binds too strongly, so the true rate is probably higher, and may lie outside the range. A reaction may come first.", "150 °C": {"r²SCAN+rVV10": 8, "range_over_the_functionals": [7, 9]}, "300 °C": {"r²SCAN+rVV10": 10, "range_over_the_functionals": [9, 11]}}, "in_r²SCAN+rVV10": {"geometry": {"about": "A bond here is a distance within 0.4 Å of the sum of two covalent radii, or 0.3 Å with H.", "binding": "No atom of it is within bonding distance of the surface. It accepts 1 hydrogen bond.", "hydrogen_bonds_ang": [{"surface O–H···N": 1.87}], "height_of_its_lowest_C_over_the_outermost_O_ang": 1.12, "its_most_changed_bonds_free_and_adsorbed_ang": {"C–H": [[1.067, 1.079]], "C–N": [[1.148, 1.147]]}, "largest_move_in_the_slab_but_for_H_ang": {"O": 0.4}, "shortest_distance_to_its_periodic_images_ang": 10.94}, "parts_of_the_energy_eV": {"straining_the_slab": 0.17, "straining_the_adsorbate": 0.0, "joining_the_two_in_those_shapes": -0.76}, "rVV10's_term_within_the_whole_eV": -0.1, "bader_charges_e": {"net_on_the_adsorbate's_atoms": 0.01, "at_its_closest_bonds_before_and_after": {"surface H (which had bonds to 1 O)": [0.62, 0.64], "adsorbate N (which had bonds to 1 C)": [-1.21, -1.31]}}, "dipole_of_the_free_adsorbate_debye": 3.05, "shift_of_the_vacuum_level_on_adsorption_eV": -0.08, "vibrations": {"about": "Harmonic and unscaled. The slab is fixed. Modes against the surface are rough, and those under 100 cm⁻¹ aren't listed.", "free_per_cm": [3436, 2181, 755, 752], "adsorbed_per_cm": [3283, 2180, 867, 849, 219, 151, 134, 110], "change_of_zero_point_energy_on_adsorption_eV": 0.04}, "other_relaxed_structures": [{"binding": "No atom of it is within bonding distance of the surface. It accepts 1 hydrogen bond.", "energy_from_the_same_zero_eV": -0.47}, {"binding": "It has become CH2NO (with OH from the slab, bonded to the surface's Si). Within the slab 1 Si–O bond opened.", "energy_from_the_same_zero_eV": -0.43}], "structure": {"about": "In Å, from the slab's nearest atom, with z along the outward normal.", "cell_ang": [[12.857, 0.0, 0.0], [-2.052, 12.692, 0.0], [0.0, 0.0, 25.0]], "adsorbate": ["C -2.28 -1.61 0.76", "N -1.27 -1.07 0.85", "H -3.24 -2.09 0.64"], "nearest_atoms_of_the_slab": ["H 0.00 0.00 0.00", "O -5.06 -2.40 -0.29", "O -3.75 -0.76 -1.74", "H -5.77 -3.02 -0.10", "O 0.48 0.45 -0.72", "Si -5.01 -1.76 -1.79", "O -1.24 -0.66 -2.52", "Si 0.29 -0.26 -2.18", "O -2.63 -4.09 -2.17", "Si -2.70 0.00 -2.71"]}}, "orbital_levels_from_the_vacuum_eV": {"about": "A thin slab's edges differ from a thick crystal's, and may be those of either face. An empty level within 1.2 eV of the vacuum is left out.", "r²SCAN+rVV10": {"clean_slab_over_the_whole_zone": {"highest_filled": -8.31, "lowest_empty": -1.59}, "free_adsorbate": {"highest_filled": -9.29}, "with_the_adsorbate_on_the_mesh": {"highest_filled": -8.19, "lowest_empty": -1.48, "shares_of_those_on_the_adsorbate": [0.0, 0.03]}}, "HSE06": {"clean_slab_over_the_whole_zone": {"highest_filled": -9.17, "lowest_empty": -1.4}, "free_adsorbate": {"highest_filled": -10.03}, "with_the_adsorbate_on_the_mesh": {"highest_filled": -9.08, "lowest_empty": -1.29, "shares_of_those_on_the_adsorbate": [0.0, 0.04]}}}, "runs_below": "They are those on the slab with its adsorbate, and any that ran out of memory. The references' had like inputs, and are left out with their warnings. The first steps were stopped after six on purpose, which the DFT code can call a failure.", "run_times": ["search for poses with the learned potential PET-MAD-S 1.6.0 and D3 (115 atoms): 1,063 s on 16 vCPUs (AMD EPYC).", "r²SCAN+rVV10 first steps from several poses in the DFT code, 3 runs (115 atoms): 217 to 332 s each on 8 vCPUs (AMD EPYC).", "r²SCAN+rVV10 relaxation, 5 runs (115 atoms): 35 to 315 s each on 8 vCPUs (AMD EPYC, Intel Xeon).", "r²SCAN+rVV10 forces at displaced structures, for vibrations, in the DFT code (115 atoms): 766 s on 8 vCPUs (AMD EPYC).", "r²SCAN+rVV10 single point, 3 runs (115 atoms): 126 to 189 s each on 8 vCPUs (AMD EPYC).", "rev-vdW-DF2 and RPBE single points (115 atoms): 52 s on 8 vCPUs (AMD EPYC).", "HSE06 single point (115 atoms): 11 s on one H200.", "ωB97M-V single point (115 atoms): 18 s on one H200."]}